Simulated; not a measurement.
{"material": "amorphous Sn₅₀In₂₉Mg₂₁ oxide", "family": "amorphous oxide semiconductors", "design": {"base": "Sn", "second": "Mg", "second_percent": 21, "third": "In", "third_percent": 29, "fourth": null, "fourth_percent": 0}, "nominal_atomic_percent": {"In": 10.96, "Mg": 7.94, "O": 62.19, "Sn": 18.9}, "method": "One cell of this glass, which learned potentials quenched from the melt and DFT then relaxed. One cell's values scatter about the glass's. Springs kept the hot anions from pairing. So fast a quench leaves more disorder than a real glass has, and the composition may really crystallise or unmix. VASP then calculated the cells in r²SCAN+rVV10 at one k-point, without spin. A cell counts as relaxed if no force is over 0.15 eV/Å. A learned potential proposes how the ions follow a strain or a field, and directions in which it slides are pinned. That can leave one cell's modulus a fifth too high. The moduli are Voigt's averages, an upper bound. Neighbours are counted within 1.32 times the cation's usual distance to its three nearest anions, and their means are over the cations. The mean bond length averages each kind of bond's median. The formation energy is from the elements' crystals and molecules, whose runs had their own cutoff and k-meshes, with no correction. The electrons' responses are plain r²SCAN's. ε∞ is from our DFT code, by perturbation theory on a 3×3×3 mesh, with the cells as VASP had relaxed them. The ions' part of κ is VASP's, with Born charges from a finite field at one k-point. The spectrum is VASP's, of independent electrons on a 3×3×3 mesh, with the empty bands raised by HSE06's shift. Tauc's line is fitted where α is 30,000 to 200,000 per cm, and no gap is given where it ends well below the cells' lowest transitions. The index is at 633 nm, from our DFT code's ε∞, with that spectrum's dispersion.", "check_against_measurements": {"summary": "Against measurements on dense films and bulk glasses of oxides and oxynitrides, this method's mean error, and its root-mean-square error in a change, were: density 1% low and 5% (45 cases); Young's modulus 18% low and 21% (29 cases); index 1% high and 3% (34 cases); dielectric constant κ 3% low and 37% (76 cases); Tauc gap 13% low and 23% (31 cases, and 1 with no value). Over amorphous materials of all sorts, they were 1% high and 2% for 50 bond lengths, and 1% high and 13% for 53 coordination numbers. No formation energy or thermal conductivity was compared. Those cases had ε∞ from VASP's finite field at one k-point, so the index and κ with our DFT code's ε∞ haven't been compared with measurements.", "properties": {"density": {"bar": "met", "least_change_taken_as_resolved": "12%"}, "Young's modulus": {"bar": "missed, with an error in a change of 21% (23% among films), against a bar of 11% and 64% for predicting no change", "least_change_taken_as_resolved": "26%"}, "refractive index": {"bar": "missed, with an error in a change of 4.1% among films, against a bar of 3.5% and 19% for predicting no change", "least_change_taken_as_resolved": "7%"}, "dielectric constant κ": {"bar": "missed, with an error in a change of 37% (45% among films), against a bar of 15% and 90% for predicting no change", "least_change_taken_as_resolved": "57%"}, "mean bond length": {"bar": "missed, with an error in a change of 2.7% among films, against a bar of 2% and 22% for predicting no change", "least_change_taken_as_resolved": "4%"}, "mean coordination number": {"bar": "missed, with an error in a change of 13% (15% among films), against a bar of 10% and 69% for predicting no change", "least_change_taken_as_resolved": "17%"}}}, "atoms_in_the_cell": {"In": 12, "Mg": 8, "O": 64, "Sn": 19}, "density_g_per_cm3": 6.166, "youngs_modulus_gpa": 103.494, "mean_coordination": 5.59, "mean_bond_length_angstrom": 2.088, "formation_energy_ev_per_atom": -1.949, "static_dielectric_constant": 15.337, "refractive_index": 2.079, "bulk_modulus_gpa": 92.848, "shear_modulus_gpa": 39.375, "electronic_dielectric_constant": 4.114, "hse06_gap_between_levels_at_gamma_ev": 2.512, "failures": [], "structure_from_the_learned_potential": {"cubic_cell_side_angstrom": 10.956, "positions_angstrom": {"In": [[10.535, 3.564, 5.297], [3.034, 1.716, 9.851], [2.732, 5.322, 4.364], [8.262, 4.48, 0.156], [10.115, 7.098, 10.326], [8.717, 10.791, 0.076], [2.463, 1.562, 4.712], [8.753, 4.627, 7.809], [6.799, 0.707, 3.656], [0.548, 3.889, 10.621], [7.629, 1.639, 8.603], [4.534, 7.359, 6.526]], "Mg": [[1.946, 7.158, 1.072], [6.966, 9.475, 6.536], [8.207, 6.8, 5.608], [7.121, 3.304, 5.517], [1.087, 1.131, 1.767], [2.352, 10.175, 7.216], [7.42, 7.569, 0.963], [5.397, 10.353, 9.229]], "O": [[9.863, 5.573, 6.172], [1.416, 4.479, 5.968], [0.691, 1.579, 5.889], [9.704, 5.026, 9.62], [10.32, 4.396, 3.352], [5.472, 10.021, 2.336], [9.888, 3.143, 0.808], [0.587, 9.851, 3.574], [6.889, 0.358, 10.267], [7.415, 6.106, 7.414], [9.917, 9.452, 9.663], [1.938, 5.595, 8.359], [10.602, 10.792, 1.061], [4.546, 0.949, 0.173], [0.594, 9.678, 6.158], [3.07, 8.389, 7.658], [7.464, 3.916, 2.07], [2.365, 3.35, 3.65], [3.442, 2.501, 6.43], [7.282, 3.234, 7.408], [8.886, 10.466, 3.99], [7.94, 1.252, 1.836], [5.452, 1.981, 2.524], [3.99, 3.562, 9.011], [4.005, 5.383, 6.074], [8.872, 6.22, 1.169], [9.484, 1.308, 9.509], [0.555, 5.728, 0.597], [7.289, 5.098, 4.765], [0.985, 10.772, 8.588], [8.081, 7.862, 10.068], [3.823, 8.038, 4.513], [3.349, 10.872, 5.633], [4.76, 6.39, 8.672], [2.102, 2.783, 0.739], [9.602, 7.475, 3.698], [4.385, 9.17, 10.524], [9.547, 0.266, 6.948], [8.684, 2.473, 4.578], [8.182, 9.293, 1.468], [6.308, 7.669, 5.405], [5.842, 1.929, 5.145], [8.632, 8.542, 6.626], [4.853, 3.585, 0.674], [6.427, 0.26, 7.554], [6.508, 5.841, 10.575], [6.125, 10.203, 4.927], [7.064, 3.044, 10.2], [1.304, 2.663, 9.019], [6.258, 7.135, 2.511], [10.862, 8.065, 1.299], [10.769, 7.463, 8.24], [5.855, 8.695, 8.039], [1.581, 8.176, 10.288], [3.838, 0.409, 8.331], [1.662, 7.109, 5.474], [4.395, 4.796, 3.037], [2.739, 8.792, 2.067], [3.434, 6.315, 0.006], [2.906, 0.918, 2.655], [2.156, 0.118, 0.214], [10.101, 3.148, 7.298], [1.568, 6.548, 2.98], [10.868, 1.564, 3.335]], "Sn": [[2.988, 4.185, 7.363], [9.782, 9.224, 2.617], [3.372, 7.745, 9.501], [10.479, 6.168, 2.416], [9.26, 2.71, 2.655], [0.714, 9.94, 10.487], [6.329, 5.214, 3.103], [1.923, 8.403, 3.938], [5.601, 8.627, 3.772], [6.273, 1.923, 0.687], [10.867, 1.497, 8.036], [4.722, 4.967, 10.249], [10.473, 0.164, 4.998], [4.828, 0.971, 6.558], [3.651, 2.92, 2.167], [10.141, 9.291, 7.582], [3.796, 10.324, 1.277], [0.66, 6.239, 6.923], [6.74, 7.133, 8.884]]}}, "structure_relaxed_by_dft": {"cubic_cell_side_angstrom": 10.932, "positions_angstrom": {"In": [[10.55, 3.557, 5.279], [3.019, 1.706, 9.819], [2.754, 5.312, 4.356], [8.258, 4.464, 0.137], [10.108, 7.088, 10.309], [8.688, 10.769, 0.099], [2.443, 1.561, 4.703], [8.743, 4.641, 7.782], [6.878, 0.822, 3.736], [0.574, 3.89, 10.605], [7.618, 1.631, 8.569], [4.555, 7.359, 6.488]], "Mg": [[1.951, 7.129, 1.086], [6.951, 9.48, 6.484], [8.221, 6.809, 5.563], [7.05, 3.339, 5.533], [1.086, 1.143, 1.78], [2.334, 10.147, 7.215], [7.397, 7.544, 0.942], [5.372, 10.306, 9.187]], "O": [[9.864, 5.579, 6.152], [1.425, 4.485, 5.988], [0.684, 1.571, 5.903], [9.714, 5.025, 9.588], [10.253, 4.376, 3.372], [5.476, 9.953, 2.241], [9.891, 3.147, 0.806], [0.595, 9.838, 3.599], [6.871, 0.333, 10.218], [7.402, 6.109, 7.368], [9.886, 9.443, 9.666], [1.98, 5.654, 8.357], [10.579, 10.77, 1.093], [4.537, 0.939, 0.156], [0.57, 9.655, 6.182], [3.055, 8.362, 7.617], [7.458, 3.899, 2.052], [2.342, 3.354, 3.641], [3.378, 2.478, 6.452], [7.25, 3.255, 7.417], [8.866, 10.432, 4.003], [7.949, 1.236, 1.794], [5.463, 1.941, 2.529], [3.987, 3.554, 9.013], [4.02, 5.373, 6.072], [8.856, 6.2, 1.174], [9.473, 1.324, 9.506], [0.564, 5.711, 0.622], [7.309, 5.1, 4.745], [0.986, 10.767, 8.6], [8.068, 7.849, 10.03], [3.853, 8.011, 4.468], [3.312, 10.826, 5.612], [4.764, 6.353, 8.654], [2.111, 2.78, 0.737], [9.578, 7.45, 3.718], [4.327, 9.118, 10.455], [9.501, 0.277, 6.958], [8.512, 2.382, 4.504], [8.169, 9.251, 1.476], [6.335, 7.69, 5.353], [5.742, 1.994, 5.154], [8.608, 8.534, 6.615], [4.864, 3.571, 0.696], [6.405, 0.264, 7.514], [6.513, 5.829, 10.564], [6.102, 10.236, 4.882], [7.053, 3.024, 10.178], [1.305, 2.702, 8.968], [6.243, 7.111, 2.483], [10.849, 8.044, 1.323], [10.746, 7.458, 8.23], [5.838, 8.675, 7.977], [1.544, 8.137, 10.271], [3.814, 0.389, 8.311], [1.688, 7.116, 5.468], [4.413, 4.763, 3.062], [2.709, 8.778, 2.05], [3.415, 6.269, 0.016], [2.905, 0.915, 2.657], [2.146, 0.13, 0.224], [10.028, 3.121, 7.239], [1.565, 6.527, 2.992], [10.836, 1.586, 3.371]], "Sn": [[2.993, 4.187, 7.367], [9.764, 9.2, 2.627], [3.313, 7.663, 9.445], [10.458, 6.148, 2.427], [9.225, 2.703, 2.633], [0.711, 9.917, 10.491], [6.34, 5.206, 3.083], [1.948, 8.395, 3.927], [5.621, 8.642, 3.721], [6.264, 1.889, 0.683], [10.843, 1.508, 8.028], [4.735, 4.95, 10.246], [10.447, 0.148, 5.015], [4.786, 0.963, 6.539], [3.662, 2.893, 2.179], [10.094, 9.282, 7.598], [3.792, 10.277, 1.242], [0.678, 6.258, 6.909], [6.723, 7.122, 8.848]]}}, "run_times": ["r²SCAN response to a field in our DFT code, 4 runs (98 to 103 atoms): 27 to 36 s each on one H100."]}